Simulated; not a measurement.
{"formula": "C5H3ClCuN2O2", "space_group": "Pc", "property": "band gap", "method": {"name": "HSE06, without phonons or spin–orbit coupling", "program": "dft", "known_error": "In our tests on nine magnetic oxides of copper, HSE06's gap was always wider than the measured one, by 1.4 eV on average."}, "notes": ["Excitations within a partly filled d shell can absorb light far below this gap.", "Coordinates of k are in the reciprocal axes of the conventional cell.", "The remaining notes are on the crystal's structure and ground state.", "Another structure of this formula may hold other molecules, as an isomer does, and then isn't a form of the same compound.", "r²SCAN binds monovalent Cu in oxides too weakly against divalent Cu and the metal, by about 0.1 eV for each Cu atom in our test against measurement. So it makes Cu₂O unstable against CuO and Cu, though the real one is stable. r²SCAN binds monovalent Cu in halides too weakly against divalent Cu and the metal, by 0.3 to 0.5 eV for each Cu atom in our tests against measurement. So it makes the real CuCl, CuBr and CuI unstable, and halides with less Cu too stable.", "r²SCAN+rVV10 can choose the wrong magnetic order, or give one to a crystal that really has none."], "caution": "The crystal's structure or ground state is in some doubt; see the notes after the results.", "structure": {"cell": {"a": 6.897, "b": 10.375, "c": 9.583, "beta": 107.2}, "sites": [["Cu", "2a", 0, 0.2078, 0], ["Cu", "2a", 0.4452, 0.2798, 0.4653], ["C", "2a", 0.0453, 0.2732, 0.7296], ["C", "2a", 0.1249, 0.2929, 0.6149], ["C", "2a", 0.33, 0.1624, 0.8559], ["C", "2a", 0.4089, 0.1804, 0.739], ["C", "2a", 0.6079, 0.3711, 0.2204], ["C", "2a", 0.6921, 0.0766, 0.4354], ["C", "2a", 0.7117, 0.1755, 0.327], ["C", "2a", 0.7265, 0.3507, 0.1271], ["C", "2a", 0.8307, 0.1558, 0.2361], ["C", "2a", 0.8438, 0.3241, 0.7316], ["O", "2a", 0.5815, 0.1102, 0.5149], ["O", "2a", 0.7285, 0.3726, 0.6197], ["O", "2a", 0.7776, 0.0287, 0.9391], ["O", "2a", 0.8057, 0.3118, 0.8535], ["N", "2a", 0.1492, 0.2095, 0.8503], ["N", "2a", 0.3082, 0.2468, 0.6205], ["N", "2a", 0.6021, 0.2831, 0.3196], ["N", "2a", 0.8382, 0.2443, 0.1367], ["H", "2a", 0.0448, 0.3491, 0.5202], ["H", "2a", 0.4117, 0.1087, 0.9523], ["H", "2a", 0.5536, 0.1397, 0.7419], ["H", "2a", 0.5173, 0.4572, 0.2135], ["H", "2a", 0.7295, 0.4204, 0.0443], ["H", "2a", 0.9195, 0.069, 0.2427], ["Cl", "2a", 0.2389, 0.0991, 0.1644], ["Cl", "2a", 0.2608, 0.4553, 0.3769]], "relaxed_in": "r²SCAN+rVV10", "starting_structure": "a measured one from the Crystallography Open Database"}, "values": {"band_gap_eV": 3.45, "gap_type": "indirect", "valence_top_at": "zone-boundary point k = (0, 0, 0.5)", "conduction_bottom_at": "zone-boundary point k = (0.5, 0, −0.5)", "least_direct_gap_eV": 3.51, "least_direct_gap_at": "zone-boundary point k = (0.5, 0, −0.5)", "sizes_of_the_largest_moments_within_atomic_spheres_μB": {"Cu": 0.72}}, "ground_state": {"method": "r²SCAN+rVV10", "program": "dft", "energy_above_hull_meV_per_atom": 222, "band_gap_eV": 1.64, "magnetic_order": "antiferromagnetic", "kind_of_order_is_decided_in_this_method": false}, "notes_on_the_results": {"notes": ["The remaining notes are on the crystal's structure and ground state.", "Another structure of this formula, a measured one (COD 4305661) in space group Pbcm, lies 22 meV per atom below the crystal.", "The magnetic order is undecided, since the lowest states are too close to rank with confidence.", "The gap depends on the order: in r²SCAN+rVV10 and on the same k-points, another state, with a net moment of 0.5 μB per formula unit, has a gap that is 0.06 eV narrower."]}, "run_times": {"this_property": ["HSE06 single point with band energies (56 atoms, 12 k-points, bands at 7 k-points, spin-polarised): 2.2 min on 32 vCPUs (AMD EPYC)."]}}